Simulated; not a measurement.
{"formula": "Cr", "space_group": "Im-3m", "property": "the elastic constants, and the bulk, shear and Young's moduli", "method": {"name": "small strains, starting from the crystal as relaxed in RPBE", "program": "our DFT code", "run_in": "RPBE", "as_run": ["Our DFT code strained the relaxed crystal, in RPBE."], "in_general": "The cell is strained slightly along each independent direction, its atoms are relaxed, and the elastic constants are read from the stresses, in the ground state's own method and magnetic order. The moduli are Hill's means for a dense polycrystal at 0 K. They say how a perfect crystal gives at first, and nothing of when it yields or breaks. Our DFT code, VASP or ABINIT gives the forces and stresses, and our own scripts fit the constants to them. Outside our DFT code they also relax the atoms, and they correct VASP's stress for its cutoff."}, "notes": ["Our DFT code strained the relaxed crystal, in RPBE."], "values": {"bulk_modulus_in_GPa": 139, "shear_modulus_in_GPa": 120, "Young's_modulus_in_GPa": 279}, "structure": {"cell": {"a": 2.906}, "sites": [["Cr", "2a", 0, 0, 0]], "relaxed_in": "RPBE", "starting_structure": "a measured one from the Crystallography Open Database"}, "notes_on_the_results": {"notes": ["Elastic constants in GPa (atoms relaxed under strains of about 2%): C₁₁ = 367, C₁₂ = 24.8, C₄₄ = 93.6.", "A polycrystal, by Hill's mean: bulk modulus 139 GPa, shear modulus 120 GPa, Young's modulus 279 GPa, Poisson's ratio 0.17."]}, "run_times": {"this_calculation": ["Our DFT code, RPBE relaxation in a fixed cell for the elastic constants, 2 runs (2 atoms, 28×28×28 k-mesh, spin-polarised, 1 step): 10 to 11 s each on 16 vCPUs (AMD EPYC).", "Our DFT code, RPBE relaxation in a fixed cell for the elastic constants (2 atoms, 28×28×28 k-mesh, spin-polarised, 1 step): 10 s on 4 vCPUs (Intel Xeon).", "Together these used 6.3 vCPU-minutes."]}}